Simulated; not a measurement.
{"formula": "NbFe2Ir", "space_group": "P4/mmm", "property": "plasma frequency and Fermi velocity", "method": {"name": "r²SCAN", "program": "The DFT code and BoltzTraP2 26.3.1", "known_error": "In our tests on 28 metals, its plasma frequencies missed the measured ones by 13% in the median and were mostly too high, most of all in the magnets Fe and FeSn, at 1.7 and 2.6 times the measured."}, "notes": ["BoltzTraP2 interpolated the bands from 588 irreducible k-points. The sums over the Fermi surface are at 300 K, without spin–orbit coupling. The plasma frequency is Drude's, unscreened. All electrons are taken to have one mean free path λ, which isn't calculated. Correlations that make electrons heavier are left out.", "These are the figures of the magnetic order that is given, and can change much with that order.", "The remaining notes are on the crystal's structure and ground state.", "r²SCAN puts the magnetic metals Cr, Fe and Co too low in energy beside many of their compounds, so one that has been made can seem unstable, most of all where that element is among its competing phases.", "r²SCAN can give a metal moments that are too large, or that the real one lacks, and can choose the wrong order."], "structure": {"cell": {"a": 3.871, "c": 3.663}, "sites": [["Nb", "1a", 0, 0, 0], ["Fe", "2e", 0, 0.5, 0.5], ["Ir", "1c", 0.5, 0.5, 0]], "relaxed_in": "r²SCAN", "starting_structure": "a calculated one from the Alexandria database"}, "values": {"plasma_frequency_eV": 5.33, "rms_fermi_velocity_1e5_m_per_s": 4.82, "resistivity_times_mean_free_path_1e-16_ohm_m2": 8.93, "lowest_plasma_frequency_eV": 5.28, "highest_plasma_frequency_eV": 5.43, "resistivity_times_mean_free_path_along_best_axis_1e-16_ohm_m2": 8.34, "resistivity_times_mean_free_path_along_worst_axis_1e-16_ohm_m2": 9.26}, "ground_state": {"method": "r²SCAN", "program": "dft", "energy_above_hull_meV_per_atom": 121, "magnetic_order": "antiferromagnetic"}, "notes_on_the_results": {"notes": ["The plasma frequency is 5.28 eV in the ab plane and 5.43 along c, with a root mean square of 5.33. On their own k-mesh, these sums have 0.64 states per eV and atom at the Fermi level.", "The resistivity times λ is 9.26 × 10⁻¹⁶ Ω m² in the ab plane and 8.34 along c, with a harmonic mean of 8.93."]}, "run_times": {"this_property": ["r²SCAN single point with band energies, 3 runs (4 atoms, 3,744 k-points, spin-polarised): from 8 s (bands at 225 k-points) to 14 s (bands at 320 k-points) on 16 vCPUs (AMD EPYC), summing to 33 s.", "BoltzTraP2, band interpolation and Boltzmann transport, 2 runs (4 atoms, 12 bands): 11 s (225 irreducible k-points) and 12 s (588 irreducible k-points) on 4 vCPUs (AMD EPYC).", "Together these used 10 vCPU-minutes."]}}